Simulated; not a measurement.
{"formula": "AgBi2InS5", "space_group": "Cmc2_1", "property": "point defect", "of": {"defect": "In on Bi's site", "site": ["Bi", "4a", 0, 0.347, 0.2778]}, "method": {"name": "DD-RSH-CAM supercell at one k-point, with the atoms held where r²SCAN left them after a search in PBEsol, and corrected for its size", "program": "VASP 6.6.1, with our DFT code for the band gap and the permittivities, and pydefect 0.10.1 for the correction"}, "notes": ["VASP then ran DD-RSH-CAM on four of the defect's structures and on the perfect cell, with the atoms held. Those are the states that were stable in r²SCAN or might become so, and the hybrid hasn't tested any other charge. The valence-band top is the perfect cell's highest level, moved by r²SCAN's step from its k-point to the true top, and the gap of 2.0 eV is DD-RSH-CAM's by our DFT code. These values leave out spin–orbit coupling, which narrows the ground state's gap by 0.33 eV. DD-RSH-CAM's share of exact exchange falls from 100% at short range to 11% at long range, which is the inverse of the crystal's electronic permittivity, and is half way between at 0.4 Å.", "Only the nearest neighbours are listed, so longer bonds may be left out.", "The remaining notes are on the crystal's structure and ground state.", "r²SCAN puts Cu's and Ag's filled d levels too high, so such a compound's gap is typically 0.6 to 1.1 eV too narrow, and can close.", "With spin–orbit coupling a gap in r²SCAN is usually too narrow, so it needn't be nearer the real one than the gap without."], "caution": "Some of these results are doubtful; see the notes after them.", "values": {"host_band_gap_eV": 2.04, "stable_charges": [0, -1, -2], "further_charges_may_be_stable": true, "transition_levels": [{"charges": "0/-1", "above_valence_band_eV": 1.19, "below_conduction_band_eV": 0.85}, {"charges": "-1/-2", "above_valence_band_eV": 1.29, "below_conduction_band_eV": 0.75}]}, "structure": {"cell": {"a": 3.923, "b": 17.691, "c": 12.714}, "sites": [["Ag", "4a", 0, 0.0124, 0], ["Bi", "4a", 0, 0.347, 0.2778], ["Bi", "4a", 0, 0.4047, 0.7338], ["In", "4a", 0, 0.2937, 0.9828], ["S", "4a", 0, 0.0033, 0.6972], ["S", "4a", 0, 0.1453, 0.924], ["S", "4a", 0, 0.2064, 0.329], ["S", "4a", 0, 0.2192, 0.6136], ["S", "4a", 0, 0.4347, 0.9328]], "relaxed_in": "r²SCAN", "starting_structure": "a calculated one from the Alexandria database"}, "ground_state": {"method": "r²SCAN", "program": "our DFT code", "energy_above_hull_meV_per_atom": 46, "magnetic_order": "none"}, "notes_on_the_results": {"notes": ["Charges from 0 to −2 were calculated, in a supercell of 54 atoms whose images lie 10.6 Å apart. There, at one mean-value k-point, away from Γ, VASP relaxed ten defect structures with PBEsol, and then, with r²SCAN, the best at each charge that the defect held. A relaxation stops, often at its first step in the second functional, once it is predicted to gain under 4 meV more in the first or 8 meV in the second, and that gain is counted. One that runs out of steps may have up to 50 meV left. The size correction (after Kumagai and Oba) uses a static permittivity of 16 to 84 by axis. Of two sites it is on the one that is lowest at a charge of −2, by 0.43 eV in PBEsol. Its other charges were started only there, and on another site its levels may differ.", "As the Fermi level rises through the gap, the defect's charge goes from 0 to −1, then −2. (0/−1) lies 1.19 eV above the valence-band top and 0.85 eV below the conduction-band bottom. (−1/−2) lies 1.29 eV above the valence-band top and 0.75 eV below the conduction-band bottom. No positive state was found to be stable in the gap.", "Counting from the valence-band top, the study from r²SCAN's energies, in HSE06's gap of 1.9 eV, has (0/−1) at 1.04 eV; (−1/−2) at 1.13 eV. That puts (0/−1) 0.82 eV and (−1/−2) 0.73 eV below HSE06's conduction-band bottom.", "At a charge of −2, it has 7 S at 2.81 to 3.34 Å, where Bi had 6 S at 2.57 to 3.45 Å, and lies 0.3 Å off the site. At a charge of −1, with one unpaired electron and 49% of the atoms' spin on one In, it has 4 S at 2.62 to 3.12 Å, where Bi had 5 S at 2.57 to 3.09 Å (of which 1 S is now 3.33 Å away). At a charge of 0, it has 5 S at 2.47 to 3.20 Å, where Bi had 5 S at 2.57 to 3.09 Å, and lies 0.4 Å off the site.", "No run was made at a positive charge, since the search stops where PBEsol shows no level of the defect's own for more holes, so such a state isn't ruled out.", "The charge −1 is stable by only 0.05 eV, which is within this method's error, so it may not be stable at all."], "on_the_method": {"known_error": "This sort of defect wasn't checked systematically, but donors' levels deeper than 0.1 eV were 0.4 eV from measured ones on average, and anion vacancies' 0.2 eV."}}, "run_times": {"this_property": ["Our DFT code, r²SCAN DFPT permittivity and Born charges with their ground state (18 atoms, 81 k-points, further k-points of its own for the field's response): 50 s on 16 vCPUs (AMD EPYC).", "Our DFT code, RPA@r²SCAN dielectric matrix at one q-point with its ground state (18 atoms, 3 k-points, 1,841 empty bands, 150 eV screening cutoff): 3.1 min on 16 vCPUs (Intel Xeon).", "Our DFT code, DD-RSH-CAM single point (18 atoms, 60 k-points): 3.8 min on 32 vCPUs (Intel Xeon).", "Our DFT code, DD-RSH-CAM's screened stand-in single point with band energies (18 atoms, 60 k-points, bands at 3 k-points): 4.3 min on 32 vCPUs (Intel Xeon).", "Our DFT code, r²SCAN single point (18 atoms, 24 k-points): 15 s on 4 vCPUs (AMD EPYC).", "Our DFT code, HSE06 single point with band energies (18 atoms, 60 k-points, bands at 3 k-points): 4.1 min on 32 vCPUs (Intel Xeon).", "Our DFT code, r²SCAN single point with band energies (18 atoms, 81 k-points, bands at 4 k-points): 27 s on 4 vCPUs (AMD EPYC).", "Our DFT code, r²SCAN DFPT Γ-point phonons, permittivity and Born charges with their ground state (18 atoms, 81 k-points, further k-points of its own for the field's response): 2.9 min on 16 vCPUs (AMD EPYC).", "Our DFT code, r²SCAN DFPT Γ-point phonons with their ground state (18 atoms, 240 k-points): 4.5 min on 16 vCPUs (AMD EPYC).", "pydefect, finite-size charge corrections, 22 runs: 2 to 6 s each on 4 vCPUs, summing to 79 s.", "Its runs, timed or not, include those on the perfect crystal, and the semilocal search for the defect's structures."]}}